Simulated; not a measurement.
{"formula": "AlAs", "space_group": "F-43m", "property": "Raman spectrum", "method": {"name": "harmonic modes at Γ, from force constants, Born charges and Raman tensors by perturbation theory in r²SCAN, with Placzek's formula for a powder's areas at 532 nm and 300 K, off resonance", "program": "The DFT code, with our own scripts for the modes, their symmetries and their areas", "known_error": "In our tests on 40 insulators, half of 110 measured Raman lines were met within 1.4%, and nine in ten within 7%; the line of largest area was the one that is measured strongest in 8 of 10 crystals (whose spectra we took from memory), and no efficiency was set against a measured one."}, "notes": ["Stability away from Γ wasn't calculated.", "The remaining notes are on the crystal's structure and ground state.", "The gap in r²SCAN is typically 20 to 30% too narrow, by our tests."], "caution": "Some of these results are doubtful; see the notes after them.", "structure": {"cell": {"a": 5.678}, "sites": [["Al", "4a", 0, 0, 0], ["As", "4c", 0.25, 0.25, 0.25]], "relaxed_in": "r²SCAN", "starting_structure": "a measured one from the Crystallography Open Database"}, "values": {"lines_allowed_by_symmetry": 1, "strongest_line_cm-1": 358, "strongest_line_percent_of_area": 100, "strongest_line_efficiency_1e-9_per_cm_per_sr": 480, "total_efficiency_1e-9_per_cm_per_sr": 480, "lines": [{"frequency_cm-1": 358, "symmetry": "T2", "area_percent_of_strongest": 100, "kinetic_energy_and_motion": "Al 74%, As 26%"}], "optical_modes_by_where_symmetry_allows_them": {"Raman and infrared": "T2"}, "mean_electronic_permittivity": 8.21}, "measured": ["The measured highest Raman-active phonon that isn't an LO mode is 361 cm⁻¹, by Raman scattering, on a film (Lin et al., Solid State Communications, 1998).", "A measured frequency includes anharmonicity, which a harmonic one leaves out, and a mode that the measurement doesn't see can lie higher.", "Measured: electronic permittivity 8.2 (zinc-blende).", "Measured: electronic permittivity 8.18 (zincblende)."], "ground_state": {"method": "r²SCAN", "program": "dft", "energy_above_hull_meV_per_atom": 0, "magnetic_order": "none"}, "notes_on_the_results": {"notes": ["This crystal's measured lines, matched by symmetry and order, are as quoted by Zhao et al. (PMC9812983).", "With a least direct gap of only 2.63 eV in r²SCAN, the Raman strengths are rough, and in our test a gap of 1.2 eV gave ZnO the wrong strongest line. They grow fast as a gap narrows, so any error in the gap shows in them, and a laser of 2.33 eV that is near the real gap, or above it, gives other strengths, by resonance.", "Polar modes are given at their transverse frequencies, with only the Raman area that is scattered near those. Their longitudinal and oblique waves scatter at other frequencies, up to 399 cm⁻¹, and are left out of the lines, the total and the shares."]}, "run_times": {"this_property": ["r²SCAN DFPT Γ-point phonons, permittivity and Born charges with their ground state (2 atoms, 7×7×7 k-mesh, 8×8×8 k-mesh for the field's response in a reduced basis): 24 s on 4 vCPUs (Intel Xeon).", "r²SCAN DFPT Raman tensors and χ⁽²⁾ with their ground state (2 atoms, 6×6×6 k-mesh, 8×8×8 k-mesh for the field's response in a reduced basis): 51 s on 16 vCPUs (AMD EPYC).", "Together these used 15 vCPU-minutes."]}}